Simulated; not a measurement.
{"formula": "InGaO3", "space_group": "P6_3/mmc", "property": "relaxed structure and ground state", "method": {"name": "PBE+D3", "program": "dft", "in_general": "The crystal is relaxed with density functional theory in a plane-wave PAW code, using PBE+D3, with spin. That is PBE, a GGA functional, with the D3(BJ) correction for dispersion forces. DFT starts from a learned potential's guess (PET-MAD or PET-OMat) where that lies near the starting structure, and from the starting structure too where the guess goes far. A few collinear magnetic orders are tried wherever a moment survives, and the relaxation keeps the starting symmetry unless such an order lowers it. All this is at 0 K, for perfectly ordered crystals, without zero-point energy, spin–orbit coupling or a Hubbard U."}, "values": {"volume_Å3_per_atom": 11.77, "density_g_per_cm3": 6.56, "formation_energy_eV_per_atom": -1.767, "band_gap_eV": 1.46, "least_direct_gap_eV": 1.7, "magnetic_order": "none"}, "structure": {"cell": {"a": 3.346, "c": 12.139}, "sites": [["In", "2a", 0, 0, 0], ["Ga", "2c", "1/3", "2/3", 0.25], ["O", "2b", 0, 0, 0.25], ["O", "4f", "1/3", "2/3", 0.0873]], "relaxed_in": "PBE+D3", "starting_structure": "a measured one from the Crystallography Open Database", "before_relaxation": {"space_group": "P6_3/mmc", "cell": {"a": 3.31, "c": 12.039}, "sites": [["In", "2a", 0, 0, 0], ["Ga", "2c", "1/3", "2/3", 0.25], ["O", "2b", 0, 0, 0.25], ["O", "4f", "1/3", "2/3", 0.0861]]}}, "measured": ["Measured at an unlisted temperature: a = 3.310 Å and c = 12.039 Å (Shannon and Prewitt, Journal of Inorganic and Nuclear Chemistry 30, 1389, 1968; COD 4031807). The relaxed volume is 3.0% larger. In the measured cell, the relaxed fractional coordinates put every atom within 0.02 Å of its measured place."], "notes_on_the_results": {"notes": ["Relaxed InGaO₃: space group P6_3/mmc, 10 atoms in the primitive cell, 11.77 Å³ per atom, 6.56 g/cm³", "Neighbours: In has 6 O at 2.20 Å [InO₆ octahedron, angles 81 to 99°]. Ga has 5 O (3 at 1.93 and 2 at 1.97 Å) [GaO₅ trigonal bipyramid]. O1 has 3 Ga at 1.93 Å. O2 has 1 Ga at 1.97 Å and 3 In at 2.20 Å. The shortest In–In distance is 3.35 Å, Ga–Ga 3.35 Å and In–Ga 3.60 Å.", "Formation energy: −1.767 eV per atom, from fcc In (space group Fm-3m, not its usual form), α-Ga (space group Cmce) and O₂ molecules.", "Magnetism: no moments survive from a start with parallel spins.", "Band gap (PBE+D3): 1.46 eV, indirect, from a point near k = (0.25, 0, 0) to Γ. The least direct gap is 1.70 eV, at Γ. Here k is in the reciprocal axes of the conventional cell."]}, "run_times": {"this_calculation": ["PBE+D3 single point, 2 runs (10 atoms): 5 s (98 k-points, spin-polarised) and 5 s (363 k-points) on 4 vCPUs (AMD EPYC).", "PBE+D3 relaxation (10 atoms, 98 k-points, 5 steps): 7 s on 4 vCPUs (AMD EPYC).", "PBE+D3 single point with band energies, 2 runs (10 atoms, 98 k-points): 4 s (bands at 13 k-points) and 7 s (bands at 58 k-points) on 4 vCPUs (AMD EPYC).", "s-dftd3, D3 dispersion energies at several volumes (10 atoms): 1 s on 4 vCPUs (Intel Xeon).", "Together these used 1.9 vCPU-minutes."]}}